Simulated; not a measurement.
{"formula": "Er2Ni2In", "space_group": "P4/mbm", "property": "Bader charges", "method": {"name": "r²SCAN, with Bader's analysis of the density", "program": "our DFT code", "known_error": "In our tests on ten compounds of lanthanides with 4f in the core, our DFT code's charge on the lanthanide was 0.03 to 0.08 e higher than VASP's, and no other element's differed by more."}, "notes": ["A Bader charge is not an oxidation state: in a salt it's usually smaller, and in an alloy it also counts how the atoms share the space.", "Our own script averages the atoms' charges, and gives any maximum of the density on a bond between two like atoms of a non-metal or metalloid to those atoms.", "Electrons between the atoms, as in an electride, count as an atom's unless the density has a maximum there.", "The remaining notes are on the crystal's structure and ground state.", "A real form can lie above another if it is made at high pressure or temperature. DFT can also misrank two forms, as r²SCAN puts rutile above anatase, and hcp Co above bcc.", "Er is calculated as trivalent, with its 4f electrons held in the core, so their moment and levels are left out. Its PAW file is pslibrary's, regenerated with an added f projector that was set by agreement with VASP."], "structure": {"cell": {"a": 7.312, "c": 3.566}, "sites": [["Er", "4g", 0.1752, 0.6752, 0], ["Ni", "4h", 0.3808, 0.8808, 0.5], ["In", "2b", 0, 0, 0.5]], "relaxed_in": "r²SCAN", "starting_structure": "a calculated one from the Materials Project"}, "values": {"mean_charges_e": {"Er": 1.45, "Ni": -1.12, "In": -0.67}, "mean_basin_volumes_Å3": {"Er": 15.9, "Ni": 18.9, "In": 25.8}}, "ground_state": {"method": "r²SCAN", "program": "our DFT code", "energy_above_hull_meV_per_atom": 29, "magnetic_order_without_4f_moments": "none"}, "notes_on_the_results": {"notes": ["The remaining notes are on the crystal's structure and ground state.", "The crystal lies 29 meV per atom above another structure of this formula, one from the Materials Project in space group Cmmm."]}, "run_times": {"this_property": ["Our DFT code, r²SCAN single point with Bader charges (10 atoms, 448 k-points): 35 s on 4 vCPUs (AMD EPYC)."]}}